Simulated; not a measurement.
{"formula": "TcO2", "space_group": "P2_1/c", "property": "electronic permittivity and Born charges", "method": {"name": "HSE06 perturbation theory, with the ions held, on the structure from r²SCAN, in its magnetic order", "program": "dft", "known_error": "In our tests of HSE06 on 15 magnetic insulators, beside four in which it gave no value or didn't finish, the electronic permittivity was typically 6% from the measured one, and no crystal's mean error was much over 10%, except in two compounds of Eu, whose values were 20 and 51% too high, but no tested crystal had a moment on a 4d or 5d metal."}, "notes": ["The indices and the reflectance, at normal incidence, hold well below the gap and above the vibrations, and the polarisability is by Clausius and Mossotti's relation. A single permittivity is a mean over directions, and the single index and the reflectance follow from the mean electronic permittivity. The principal indices are listed lowest first, and the birefringence is their spread.", "Tensors have x along a and y in the plane of a and b, and a Born tensor is that of the atom at its site's listed position, with a row for each direction of the field. An element's sites are numbered in the structure's order.", "The structure's stability wasn't tested in HSE06.", "The remaining notes are on the crystal's structure and ground state.", "r²SCAN can choose the wrong magnetic order, or give one to a crystal that really has none."], "caution": "Some of these results are doubtful; see the notes after them.", "values": {"electronic_permittivity": 8.82, "refractive_index": 2.97, "principal_refractive_indices": [2.866, 2.867, 3.166], "birefringence": 0.3, "reflectance_below_the_gap": 0.246, "electronic_polarisability_Å3_per_formula_unit": 5.58, "electronic_permittivity_tensor": [[8.6, 0, 0.74], [0, 8.22, 0], [0.74, 0, 9.64]], "born_charges_e": [{"site": "Tc", "mean": 5.01, "tensor": [[4.94, 1.1, -0.02], [0.85, 4.98, -0.48], [0.06, -0.58, 5.09]]}, {"site": "O1", "mean": -2.13, "tensor": [[-2.18, -1.42, 0.61], [-1.33, -2.43, 0.97], [0.47, 0.92, -1.8]]}, {"site": "O2", "mean": -2.87, "tensor": [[-2.77, 1.44, -0.59], [1.46, -2.55, -0.73], [-0.53, -0.58, -3.29]]}]}, "structure": {"cell": {"a": 5.508, "b": 4.804, "c": 5.533, "beta": 117.84}, "sites": [["Tc", "4e", 0.2375, 0.0079, 0.2208], ["O", "4e", 0.1139, 0.7015, 0.3791], ["O", "4e", 0.3938, 0.1839, 0.5944]], "relaxed_in": "r²SCAN", "starting_structure": "a calculated one from the Materials Project"}, "ground_state": {"method": "r²SCAN", "program": "dft", "energy_above_hull_meV_per_atom": 0, "magnetic_order": "antiferromagnetic"}, "notes_on_the_results": {"notes": ["Where the gap without exact exchange is narrow or closed, as it is here, HSE06's electronic permittivity can be far off.", "The remaining notes are on the crystal's structure and ground state.", "Without a U, the gap in r²SCAN of a compound with moments on an open d shell can be several times too narrow."]}, "run_times": {"this_property": ["HSE06 single point (24 atoms, 36 k-points, spin-polarised): 90 s on 16 vCPUs (AMD EPYC).", "HSE06 DFPT permittivity and Born charges with their ground state (24 atoms, 36 k-points, further k-points of its own for the field's response, spin-polarised): 8.1 min on 32 vCPUs (AMD EPYC).", "Together these used 4.7 vCPU-hours."]}}